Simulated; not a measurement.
{"formula": "K2GaAlF6", "space_group": "R-3", "property": "relaxed structure and formation energy", "method": {"name": "r²SCAN", "program": "dft", "known_error": "On oxides and halides in our tests, it missed measured formation enthalpies by 0.07 eV per atom and volumes by 1% on average. Its competing phases and elements may have used any of our builds. Put on one zero, their energies agreed within 0.13 meV per atom in nine of ten, but about one magnetic run in fifty ended in another state."}, "notes": ["A learned potential took the relaxation's first steps, and DFT finished it. No distortion of lower symmetry was looked for, except any that an order of spins or orbitals brings, so the crystal may be unstable against one.", "The hull is built from a list of measured and predicted phases of these elements, in the same method. Most of those were relaxed by a learned potential and then loosely by DFT, which in a few left the potential's cell as it was.", "The formation energy is relative to bcc K, α-Ga, fcc Al and F₂ molecules.", "Our list of phases has no other structure of this formula, so none was compared.", "The gap of a halide in r²SCAN is typically 25 to 35% too narrow, by our tests."], "structure": {"cell": {"a": 6.096, "c": 14.192}, "sites": [["K", "6c", 0, 0, 0.2538], ["Ga", "3a", 0, 0, 0], ["Al", "3b", 0, 0, 0.5], ["F", "18f", 0.0623, 0.4664, 0.2405]], "relaxed_in": "r²SCAN", "before_relaxation": {"source": "a calculated one from the Alexandria database", "space_group": "R-3", "cell": {"a": 6.167, "c": 14.544}, "sites": [["K", "6c", 0, 0, 0.2541], ["Ga", "3a", 0, 0, 0], ["Al", "3b", 0, 0, 0.5], ["F", "18f", 0.061, 0.4671, 0.2398]]}}, "values": {"formation_energy_eV_per_atom": -3.101, "energy_above_hull_meV_per_atom": 119, "cohesive_energy_eV_per_atom": 4.44, "band_gap_eV": 4.84, "gap_is_direct": false, "least_direct_gap_eV": 4.96, "density_g_per_cm3": 3.15, "volume_Å3_per_atom": 15.22, "magnetic_order": "none", "dimensions_of_bonding": 3, "is_polar": false, "nearest_neighbours_Å": {"Al–F": 1.82, "Ga–F": 2.5, "K–F": 2.68}, "neighbours": {"K": "9 F (3 at 2.68, 3 at 2.86 and 3 at 3.12 Å) [3 more F at 3.46 Å]", "Ga": "6 F at 2.50 Å [GaF₆ octahedron, angles 85 to 95°]", "Al": "6 F at 1.82 Å [AlF₆ octahedron]", "F": "1 Al at 1.82 Å, 1 Ga at 2.50 Å and 3 K (1 at 2.68, 1 at 2.86 and 1 at 3.12 Å)"}, "shortest_distances_of_other_pairs_Å": {"K–Al": 3.49, "K–Ga": 3.6}, "lowest_mixture_of_other_formulas": [{"formula": "KAlF4", "space_group": "P2_1/m", "share_of_atoms": 0.4, "formation_energy_eV_per_atom": -3.653, "structure_is_from": "the Materials Project"}, {"formula": "K2AlF5", "space_group": "Pnma", "share_of_atoms": 0.267, "formation_energy_eV_per_atom": -3.531, "structure_is_by_analogy": true}, {"formula": "K2GaF5", "space_group": "C2/m", "share_of_atoms": 0.267, "formation_energy_eV_per_atom": -3.066, "structure_is_by_analogy": true}, {"formula": "Ga", "share_of_atoms": 0.067}], "energy_above_that_mixture_meV_per_atom": 119}, "notes_on_the_results": {"notes": ["Through its 6 F, Ga shares corners with 6 Al. Through its 6 F, Al shares corners with 6 Ga. That count leaves out K.", "No moments survive from a start with parallel spins.", "The band gap is indirect, from a point near k = (0.28, 0.47, 0.41) to the zone-boundary point k = (0, 0, 1.5). The least direct gap lies at the zone-boundary point k = (0, 0, 1.5). Here k is in the reciprocal axes of the conventional cell."]}, "run_times": {"relaxation_and_ground_state": ["The learned potential PET-MAD, first guess at the structure, which DFT may not use (10 atoms): 19 s on 4 vCPUs (AMD EPYC).", "r²SCAN single point, 2 runs (10 atoms): 6 s (4×4×4 k-mesh, spin-polarised) and 12 s (7×7×7 k-mesh) on 4 vCPUs (Intel Xeon).", "r²SCAN relaxation (10 atoms, 4×4×4 k-mesh, 6 steps): 10 s on 4 vCPUs (Intel Xeon).", "r²SCAN single point with band energies, 3 runs (10 atoms, 4×4×4 k-mesh): from 5 s (bands at 15 k-points) to 12 s (bands at 82 k-points) on 4 vCPUs (Intel Xeon), summing to 26 s.", "Together these used 4.9 vCPU-minutes."]}}